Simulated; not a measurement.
{"formula": "C16H8Br2F4N2", "space_group": "P-1", "property": "band gap", "method": {"name": "HSE06, without phonons or spin–orbit coupling, but for the values that name the coupling", "program": "dft", "known_error": "In our tests on crystals of molecules or rare-gas atoms, HSE06's gap was 2 to 4.6 eV narrower than our G₀W₀'s and 3.8 narrower than one measured band gap, though 0.3 above one edge of absorption."}, "notes": ["Coordinates of k are in the reciprocal axes of the conventional cell."], "structure": {"cell": {"a": 6.712, "b": 7.54, "c": 8.591, "alpha": 108.36, "beta": 96.68, "gamma": 108.71}, "sites": [["C", "2i", 0.004, 0.095, 0.3865], ["C", "2i", 0.1074, 0.1117, 0.6676], ["C", "2i", 0.1126, 0.2093, 0.5547], ["C", "2i", 0.2548, 0.6718, 0.1502], ["C", "2i", 0.2634, 0.8059, 0.0691], ["C", "2i", 0.3468, 0.7477, 0.3222], ["C", "2i", 0.3691, 0.0113, 0.1643], ["C", "2i", 0.4497, 0.9564, 0.408], ["H", "2i", 0.1781, 0.5102, 0.0806], ["H", "2i", 0.1928, 0.7541, 0.9354], ["H", "2i", 0.3417, 0.6486, 0.3902], ["H", "2i", 0.3796, 0.1207, 0.1049], ["N", "2i", 0.4625, 0.0863, 0.3289], ["Br", "2i", 0.2681, 0.4869, 0.6224], ["F", "2i", 0.0078, 0.1821, 0.2732], ["F", "2i", 0.2107, 0.2148, 0.8301]], "relaxed_in": "r²SCAN+rVV10", "starting_structure": "a measured one from the Crystallography Open Database"}, "values": {"band_gap_eV": 4.09, "gap_type": "indirect", "valence_top_at": "zone-boundary point k = (0, 0, 0.5)", "conduction_bottom_at": "Γ", "least_direct_gap_eV": 4.18, "least_direct_gap_at": "zone-boundary point k = (0, 0, 0.5)", "band_gap_with_spin_orbit_eV": 4.09}, "ground_state": {"method": "r²SCAN+rVV10", "program": "dft", "energy_above_hull_meV_per_atom": 350, "band_gap_eV": 3.37, "magnetic_order": "none"}, "notes_on_the_results": {"notes": ["Spin–orbit coupling doesn't change the gap in r²SCAN on this structure, and so is taken not to change HSE06's."]}, "run_times": {"this_property": ["HSE06 single point with band energies (32 atoms, 18 k-points, bands at 6 k-points): 19 s on 16 vCPUs (AMD EPYC).", "r²SCAN single point, 2 runs (32 atoms): 5 s (36 k-points) and 13 s (120 k-points) on 16 vCPUs (AMD EPYC).", "r²SCAN single point with band energies, 3 runs (32 atoms, 36 k-points): from 8 s (bands at 124 k-points) to 11 s (bands at 30 k-points) on 16 vCPUs (AMD EPYC), summing to 28 s.", "r²SCAN+SOC single point with band energies (32 atoms, 36 k-points, with a search for the band edges over many further k-points): 16 s on 16 vCPUs (AMD EPYC).", "Together these used 22 vCPU-minutes.", "Of these, the runs added for a study of the band edges with spin–orbit coupling (methods run: r²SCAN, r²SCAN+SOC) used 17 vCPU-minutes.", "A calculation may also rest on runs that weren't added for it."]}}